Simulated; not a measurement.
{"formula": "LiMnRuO6", "space_group": "C2", "property": "electric field gradients and quadrupole couplings", "method": {"name": "r²SCAN", "program": "dft", "known_error": "In our tests on 74 crystals, none a known magnet or with a U, 83 quadrupole couplings lay typically 10% from the measured ones, but small ones can be far off, and in four salts with nearly degenerate d orbitals Fe's Mössbauer splittings were mostly 1.6 to 3 times too large."}, "notes": ["The gradients are for atoms at rest. Vzz is the tensor's principal value of largest size. A coupling is the size of eQVzz/h, for the isotope's tabulated quadrupole moment Q (Stone, IAEA, INDC(NDS)-0833, 2021). A site's number counts its element's sites in the structure's order.", "The remaining notes are on the crystal's structure and ground state.", "r²SCAN can choose the wrong magnetic order, or give one to a crystal that really has none."], "caution": "Some of these results are doubtful; see the notes after them.", "structure": {"cell": {"a": 4.903, "b": 8.833, "c": 4.967, "beta": 104.84}, "sites": [["Li", "2a", 0, 0, 0], ["Mn", "2b", 0, 0.4547, 0.5], ["Ru", "2b", 0, 0.7817, 0.5], ["O", "4c", 0.1896, 0.6172, 0.706], ["O", "4c", 0.239, 0.8255, 0.2735], ["O", "4c", 0.2503, 0.4251, 0.2801]], "relaxed_in": "r²SCAN", "starting_structure": "a calculated one from the Open Quantum Materials Database"}, "values": {"sites": {"Li": {"Vzz_1e21_V_per_m2": -0.045, "asymmetry": 0.92, "isotope": "7Li", "quadrupole_coupling_size_MHz": 0.044, "highest_NQR_line_MHz": 0.025}, "Mn": {"Vzz_1e21_V_per_m2": 0.66, "asymmetry": 0.5, "Vzz_axis": "at 70° to its shortest bond (to O)", "isotope": "55Mn", "quadrupole_coupling_size_MHz": 5.28, "highest_NQR_line_MHz": 1.51}, "Ru": {"Vzz_1e21_V_per_m2": 8.05, "asymmetry": 0.92, "isotope": "101Ru", "quadrupole_coupling_size_MHz": 89.6, "highest_NQR_line_MHz": 24.0}, "O1": {"Vzz_1e21_V_per_m2": -2.04, "asymmetry": 0.93, "isotope": "17O", "quadrupole_coupling_size_MHz": 1.26, "highest_NQR_line_MHz": 0.338}, "O2": {"Vzz_1e21_V_per_m2": 7.35, "asymmetry": 0.89, "isotope": "17O", "quadrupole_coupling_size_MHz": 4.55, "highest_NQR_line_MHz": 1.23}, "O3": {"Vzz_1e21_V_per_m2": 5.16, "asymmetry": 0.86, "isotope": "17O", "quadrupole_coupling_size_MHz": 3.19, "highest_NQR_line_MHz": 0.865}}}, "ground_state": {"method": "r²SCAN", "program": "dft", "energy_above_hull_meV_per_atom": 170, "magnetic_order": "antiferromagnetic"}, "notes_on_the_results": {"notes": ["By Löwdin's projections, Mn's d orbitals hold 5.03 electrons, and dxy + dx²−y² − (dxz + dyz)/2 − dz² is −0.03, with z along the axis of Vzz. These counts move charge from anions to cations, so they compare only between sites with like neighbours, and to about 0.03 electron. A positive imbalance makes Vzz more positive, but uneven p orbitals, which aren't counted, often outweigh it.", "The gradients are those of the magnetic state, whose order, uneven filling of the orbitals or slight distortion can give a site a gradient or an asymmetry that the structure's symmetry forbids. Where it makes a site's atoms differ, the largest is given. Vzz runs from −2.04 to −1.95 at O1, from +6.65 to +7.35 at O2 and from +3.57 to +5.16 at O3. An NQR line leaves out the hyperfine field of that order, which would split it.", "Where the asymmetry is near 1, Vzz's sign and axis say little.", "The remaining notes are on the crystal's structure and ground state.", "Started from a learned potential's guess instead, DFT relaxes the crystal into another form, with space group P312 and 10.49 Å³ per atom, which is 9 meV per atom lower, and which the energy above the hull doesn't count.", "In its magnetic order, a distortion strains the crystal by up to 0.4% and shifts atoms by up to 0.03 Å, which is averaged out in the structure that is given.", "Without a U, the gap in r²SCAN of a compound with moments on an open d shell can be several times too narrow.", "The ground state leaves out spin–orbit coupling, which is strong on Ru, and can change or remove the moments, and with them the order and any gap."]}, "run_times": {"this_property": ["r²SCAN single point with electric field gradients (18 atoms, 180 k-points, spin-polarised): 83 s on 16 vCPUs (Intel Xeon).", "r²SCAN single point (18 atoms, 180 k-points, spin-polarised): 96 s on 16 vCPUs (Intel Xeon).", "Together these used 48 vCPU-minutes."]}}